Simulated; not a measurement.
{"formula": "Ag2Mo3O9(SeO3)", "space_group": "P2_1/c", "property": "refractive index and optical absorption", "method": {"name": "r²SCAN by independent particles, moved to HSE06's gap, without excitons, local fields, phonons or spin–orbit coupling", "program": "dft", "known_error": "In our tests on 54 crystals with direct gaps over 1.2 eV, it missed the refractive index measured below the gap by 3% on average, while Abbe numbers were about a quarter too high, and absorption near the edge was often only half the measured."}, "notes": ["The onsets share the error of HSE06's gap. In our tests on 25 oxides of early transition metals to which it gave 2 to 4 eV, HSE06 missed the measured gap, mostly an edge of absorption, by 0.4 eV on average, and was usually too wide.", "Coordinates of k are in the reciprocal axes of the conventional cell.", "The remaining notes are on the crystal's structure and ground state.", "r²SCAN puts Cu's and Ag's filled d levels too high, so such a compound's gap is typically 0.8 to 1.5 eV too narrow, and can close."], "structure": {"cell": {"a": 7.346, "b": 11.058, "c": 13.04, "beta": 108.07}, "sites": [["Ag", "4e", 0.2173, 0.1016, 0.3083], ["Ag", "4e", 0.2542, 0.0715, 0.8183], ["Mo", "4e", 0.2045, 0.2471, 0.0573], ["Mo", "4e", 0.2038, 0.582, 0.0717], ["Mo", "4e", 0.2126, 0.5826, 0.5598], ["Se", "4e", 0.1544, 0.693, 0.8088], ["O", "4e", 0.0728, 0.2316, 0.6891], ["O", "4e", 0.087, 0.5952, 0.7014], ["O", "4e", 0.1137, 0.0801, 0.0545], ["O", "4e", 0.1238, 0.7482, 0.5388], ["O", "4e", 0.1335, 0.0828, 0.533], ["O", "4e", 0.1288, 0.5828, 0.1858], ["O", "4e", 0.2177, 0.5873, 0.9095], ["O", "4e", 0.2688, 0.235, 0.9405], ["O", "4e", 0.2844, 0.575, 0.4466], ["O", "4e", 0.4158, 0.2447, 0.1567], ["O", "4e", 0.4268, 0.5815, 0.6599], ["O", "4e", 0.4457, 0.5836, 0.125]], "relaxed_in": "r²SCAN", "starting_structure": "a calculated one from the Materials Project"}, "values": {"refractive_index_at_long_wavelengths": 2.26, "electronic_permittivity": 5.1, "refractive_index_at_589_nm": 2.4, "refractive_index_at_589_nm_by_polarisation": {"perpendicular to the bc plane": 2.27, "along b": 2.32, "along c": 2.61}, "birefringence_at_long_wavelengths": 0.228, "birefringence_at_589_nm": 0.344, "abbe_number": 8.9, "onset_of_direct_absorption_at_1_per_μm_eV": 2.89, "onset_above_band_gap_eV": 0.14, "onset_of_direct_absorption_at_10_per_μm_eV": 3.03, "direct_absorption_at_589_nm_per_μm": 0, "efficiency_of_an_ideal_solar_cell_0.5_μm_thick_by_direct_absorption_percent": 5.9}, "ground_state": {"method": "r²SCAN", "program": "dft", "energy_above_hull_meV_per_atom": 5, "magnetic_order": "none"}, "notes_on_the_results": {"notes": ["Every transition is moved up by 1.02 eV, which makes the least direct gap 2.81 eV, as in HSE06. The band gap in HSE06 is 2.74 eV, and without phonons nothing is absorbed between the two. The calculated cell is nearly 6 copies of a smaller one, whose bands it folds together, so the least direct gap here may be an indirect gap of that smaller cell.", "The transition across r²SCAN's least direct gap, at a point near k = (0.5, 0.17, 0) in this cell's folded zone, is weak: its Kane energy 2|p|²/m is 0.03 eV, as a mean over polarisations. That is summed over the 2 transitions within about 0.03 eV of the lowest. The first transition at that point whose mean Kane energy is 1 eV or more lies 2.56 eV higher.", "Some polarisation reaches 1 per μm at 2.87 eV, and at 3.18 eV all of them do, a spread of 0.31 eV. The first polarisation lies at 16° from c and the last nearly perpendicular to the bc plane, 77° apart.", "Up to 10 eV, the mean ε₂, smoothed by 0.1 eV, has peaks of 3.4 at 4.5 eV, 5.7 at 6.2 eV and 4.9 at 9.2 eV.", "Sunlight (AM1.5G) offers 3.6 mA/cm² above the band gap of 2.74 eV, of which a film 500 nm thick on a mirror, with no reflection at its front, absorbs 2.6 by direct transitions. With only the radiative loss of a perfect absorber with that gap, a film's efficiency would be 5.9%."]}, "run_times": {"this_property": ["HSE06 single point with band energies (72 atoms, 6 k-points, bands at 7 k-points): 69 s on 32 vCPUs (AMD EPYC).", "r²SCAN single point with independent-particle optics (72 atoms, 20 k-points, 610 bands, k·p interpolation between the k-points): 2.6 min on 16 vCPUs (AMD EPYC).", "r²SCAN single point with independent-particle optics (72 atoms, 20 k-points, 1 k-point for the optics, 161 empty bands): 78 s on 16 vCPUs (AMD EPYC).", "Together these used 99 vCPU-minutes."]}}